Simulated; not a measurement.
{"formula": "ZrPd14Au", "space_group": "P4/mmm", "property": "plasma frequency and Fermi velocity", "method": {"name": "r²SCAN", "program": "The DFT code and BoltzTraP2 26.3.1", "known_error": "In our tests on 28 metals, its plasma frequencies missed the measured ones by 13% in the median and were mostly too high, most of all in the magnets Fe and FeSn, at 1.7 and 2.6 times the measured."}, "notes": ["BoltzTraP2 interpolated the bands from 10115 irreducible k-points. The sums over the Fermi surface are at 300 K, without spin–orbit coupling. The plasma frequency is Drude's, unscreened. All electrons are taken to have one mean free path λ, which isn't calculated. Correlations that make electrons heavier are left out."], "structure": {"cell": {"a": 5.593, "c": 7.856}, "sites": [["Zr", "1a", 0, 0, 0], ["Pd", "1b", 0, 0, 0.5], ["Pd", "1d", 0.5, 0.5, 0.5], ["Pd", "2e", 0, 0.5, 0.5], ["Pd", "2f", 0, 0.5, 0], ["Pd", "8r", 0.2479, 0.2479, 0.2506], ["Au", "1c", 0.5, 0.5, 0]], "relaxed_in": "r²SCAN", "starting_structure": "a calculated one from the Alexandria database"}, "values": {"plasma_frequency_eV": 4.31, "rms_fermi_velocity_1e5_m_per_s": 3.37, "resistivity_times_mean_free_path_1e-16_ohm_m2": 10.7, "lowest_plasma_frequency_eV": 3.74, "highest_plasma_frequency_eV": 4.57, "resistivity_times_mean_free_path_along_best_axis_1e-16_ohm_m2": 9.87, "resistivity_times_mean_free_path_along_worst_axis_1e-16_ohm_m2": 13.0}, "ground_state": {"method": "r²SCAN", "program": "dft", "energy_above_hull_meV_per_atom": 16, "magnetic_order": "none"}, "notes_on_the_results": {"notes": ["The plasma frequency is 4.57 eV in the ab plane and 3.74 along c, with a root mean square of 4.31. On their own k-mesh, these sums have 0.96 states per eV and atom at the Fermi level.", "The resistivity times λ is 9.87 × 10⁻¹⁶ Ω m² in the ab plane and 13.0 along c, with a harmonic mean of 10.7."]}, "run_times": {"this_property": ["r²SCAN single point with band energies, 40 runs (16 atoms, 245 k-points): from 15 s (bands at 224 k-points) to 77 s (bands at 320 k-points) on 16 vCPUs, summing to 22 min.", "BoltzTraP2, band interpolation and Boltzmann transport, 5 runs (16 atoms, 19 bands): from 6 s (40 irreducible k-points) to 25 s (1,404 irreducible k-points) on 4 vCPUs (AMD EPYC), summing to 64 s.", "BoltzTraP2, band interpolation and Boltzmann transport, 2 runs (16 atoms, 19 bands): 74 s (3,672 irreducible k-points) and 8.8 min (10,115 irreducible k-points) on 32 vCPUs.", "Together these used 11 vCPU-hours."]}}